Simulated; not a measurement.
{"what": "the Ge 2p and O 1s XPS lines at a defect", "defect": "a dangling bond on Ge, backed by two Ge and one Si", "place": "0.5 Å into the Si₀.₂₅Ge₀.₇₅ from interface 2, relaxed Si₀.₂₅Ge₀.₇₅(001) under SiO₂", "stack": "SiO₂ on relaxed Si₀.₂₅Ge₀.₇₅(001)", "series": ["XPS lines: the dangling bonds of one stack, in a stack of SiO₂ on relaxed Si₀.₂₅Ge₀.₇₅(001)", "XPS lines: the dangling bond left at site 109 in a stack of SiO₂ on relaxed Si₀.₅Ge₀.₅(001), and in stacks of the same bonding, by the channel's share of Ge"], "model": "The clean cell has 212 atoms and is 11.2 × 11.2 Å in the plane. It repeats 18 Å of Si₀.₂₅Ge₀.₇₅ and 12 Å of amorphous SiO₂, with no vacuum. In the plane the Si₀.₂₅Ge₀.₇₅ has r²SCAN's lattice constant (a = 5.611 Å). The alloy is ordered, but its atoms that bond to the film's anions are all Si, and those that bear H are Ge. Its band edges are those of a 16-atom cell of another order, which in r²SCAN lay within 0.06 eV (about 10% of the gap) of the mean of six random 64-atom ones. The film is one small, fully bonded network of about 2.2 g/cm³, which stands in for the glass. The channel's atoms with one, two and three bonds to O number 5, 2 and 1 at interface 1, and 4, 3 and 2 at interface 2. The cell has the bonds of a model of SiO₂ on relaxed Si₀.₅Ge₀.₅(001). That is one of 48 networks that were annealed by switching bonds under a model of springs, with four H atoms on chosen sorts of site. The learned potential PET-MAD relaxed the lowest, and r²SCAN chose among eight for a low energy, a clean gap, a small field in the channel and a usual density. The cell was aged until 47 anneals and pushes with PET-MAD proposed nothing that r²SCAN put 0.01 eV lower. r²SCAN then relaxed its atoms and its period. A real interface has many local structures, and this is only one. The alloy's order has two planes of pure Ge and two of half Ge in turn, which a trend with depth will follow.", "method": "XPS binding energies by ΔSCF in VASP 6.6.1, with plane waves to 420 eV and PAW potentials, in the screened hybrid HSE06, the meta-GGA r²SCAN and the GGA PBEsol, each self-consistent. A binding energy is the total energy with one core electron taken from one atom, less the ground state's, with the atoms held. The valence electrons relax about the hole. The hole is spherical and has no spin, and the other core electrons are frozen, so there are no multiplets, spin–orbit splittings, satellites or widths. The structures were relaxed beforehand in our DFT code's HSE06. The runs have the one k-point (¼, ¼, ¼). The electron leaves the cell, and the hole's periodic images are removed by this study's own solution of Komsa and Pasquarello's model, with the layers' calculated optical permittivities. That leaves a lone hole at its nearest interface, with the thick layer on each side going on for ever, and with any layer of under 8.5 Å between them as it is. No layer has free carriers. The defect has the lowest form that a search found near its site, from starts that were built by rule or proposed by learned potentials. It's named as it was built, and its bonds show what it became. Only a few of the added and near atoms have a hole. Most near ones were picked for a bond to an added atom or for the largest change of their potential in our DFT code, so they aren't typical. Each charge has the spin that a search for lower electronic states found in our DFT code, and keeps it with the hole. Of the charges that stayed at the defect, those given are up to three that HSE06 has lowest as the Fermi level crosses the gap of Si₀.₂₅Ge₀.₇₅, with the one at its top, and the neutral one of a bare O vacancy. None under −4 was tried, and those over +4 only for some impurities and added protons. The defect's own images are removed by that model too, with static permittivities, and its cell is lined up with the clean stack at the far atoms. The PAW files are Ge_d_GW, H, O and Si_GW. VASP's warning from BRMIX comes once, as a charged cell's run starts from neutral atoms' densities, and is harmless there. Where mixing didn't settle, a run went on by direct minimisation, and any error from FEXCP is that first try's.", "known_errors": "Against measurements, this study's HSE06 values (r²SCAN's at metals) were off on average by 0.32 eV (28.4%) in 55 shifts of atoms at interfaces or defects (with the right sign in 50 of the 51 of 0.3 eV or more), 0.33 eV (12.1%) in 16 shifts between layers (with the right sign in 16 of the 16 of 0.3 eV or more) and 0.42 eV (42% of a typical shift of 1 eV) in 38 lines counted from another element's or from a metal's Fermi level. Our marks are 25% with nine right signs in ten for each of the first two groups, and 0.5 eV for the third. By those, the first misses. Without GeO₂'s values, whose miss led us to change Ge's PAW file, the first group was 0.29 eV (26.6%) off, and the first misses. 49 more measured values have no calculated one. A measured peak's assignment to a bonding is itself often inferred, and some were measured on another shell, as Ga's and Ge's 3d. Of the shifts in the first two groups, Ge's 5 were 0.70 eV (39%) off, too small; O's 12 were 0.50 eV (32.1%) off. As a test of the frozen core, HSE06's shifts between gas molecules were set against all-electron ΔSCF in PySCF: Ge 2p was, on average over 4 shifts, 0.04 eV (1%) too large; O 1s was, on average over 15 shifts, 0.02 eV (1%) off. In r²SCAN, a cell of twice the area moved six shifts in three clean stacks by up to 0.04 eV (4% of a shift of 1 eV), and a 4 × 4 mesh of k-points by up to 0.01. A shift between two layers includes this model's interface dipole. Its error can only be judged from the band offsets, which have the functional's own error too. In our DFT code's HSE06 its barrier for electrons from Si₀.₂₅Ge₀.₇₅ into amorphous SiO₂, as a mean over its interfaces, is 0.81 eV (26%) under one laboratory's measurement. Over this study's defects the size checks average 0.02, 0.03 and 0.07 eV at charges 0, ±1 and ±2 (about 9, 3 and 6% of the initial-state changes), though far-reaching forms have none. At ±3 and ±4, where few have one, the correction for the defect's images averages 0.4 eV (25%). No higher charge has one, so those are the least sure. ", "notes": ["An unpaired electron splits the lines of the atoms that it lies on, and the values are of the mean.", "No value is given where it wasn't run, as r²SCAN's hole had drawn electrons into an empty level. That is so in HSE06 for Ge3 in charge 0.", "No value is given where the hole pulls an empty level under the filled ones, and draws electrons into it, which sudden photoemission need not do. That is so in r²SCAN and PBEsol for Ge3 in charge 0, and in PBEsol for O172 in charge 0."], "conventions": "A shift is positive where the binding energy is higher, and counts from a layer's mean line in the clean stack: Ge 2p from that of the Si₀.₂₅Ge₀.₇₅ and O 1s from that of the amorphous SiO₂. A mean line is that of the layer's regular inner atoms, with their mean initial state and the mean screening of up to three of them. A shift's initial-state part is that of the core's Kohn–Sham level in the ground state, and its final-state part is the rest, which comes from how the hole is screened. Each binding energy is calculated as a difference from the same line in a gas, and put on an absolute scale by the measured O 1s at 539.9 eV in H₂O (as given in Huang, J. Chem. Theory Comput., 20, 7990, 2024). A shift uses no measured value. The valence edge of Si₀.₂₅Ge₀.₇₅ is its bulk's, at the layer's middle in the clean stack, in each functional's own bands, and a crystal's includes spin–orbit coupling. Its distance from this cell's last filled level is our DFT code's, with r²SCAN's for PBEsol. A measurement from the Fermi level is higher by that level's height over the edge. An IAO charge is an atom's charge in our DFT code's intrinsic atomic orbitals, in HSE06, without the hole. Atoms keep their numbers in the clean stack. A depth counts from the plane that divides two layers, which an interface's own atoms can lie on either side of. Both interfaces are relaxed Si₀.₂₅Ge₀.₇₅(001) under SiO₂. Added atoms follow the last. A change is an atom's binding energy with the defect, less its own in the clean stack. Places in Å count from the defect's centre, with z across the layers. A size check is what a cell of twice the area, relaxed again, would add to a line's initial-state part, going by the potential at that atom in our DFT code's HSE06. The values don't include it.", "mean_lines_of_the_clean_stack": [{"line": "Ge 2p", "layer": "Si₀.₂₅Ge₀.₇₅", "inner_atoms": 56, "of_which_a_hole_counts_in_the_mean": 1, "shift_eV": "the zero", "Ge 2p binding energy from the valence edge of Si₀.₂₅Ge₀.₇₅, less that of gaseous GeH₄ from the vacuum, eV": {"HSE06": -7.66, "r²SCAN": -7.57, "PBEsol": -7.34}, "standard_deviation_of_their_initial_state_shifts_in_PBEsol_eV": 0.05, "slope_of_the_layer's_initial_state_shifts_along_z_in_PBEsol_eV_per_nm": 0.03, "part of the line that is screening by the other layers, in the continuum model, eV": 0.02}, {"line": "O 1s", "layer": "amorphous SiO₂", "inner_atoms": 32, "of_which_a_hole_counts_in_the_mean": 3, "shift_eV": "the zero", "O 1s binding energy from the valence edge of Si₀.₂₅Ge₀.₇₅, eV": {"HSE06": 532.89, "r²SCAN": 533.16, "PBEsol": 533.29}, "standard_deviation_of_their_initial_state_shifts_in_PBEsol_eV": 0.12, "slope_of_the_layer's_initial_state_shifts_along_z_in_PBEsol_eV_per_nm": 0.03, "part of the line that is screening by the other layers, in the continuum model, eV": -0.24}], "the_same_atoms_in_the_clean_stack": [{"atom": "Ge3", "place": "0.5 Å into the Si₀.₂₅Ge₀.₇₅ from interface 2", "bonds_angstrom": {"H109": 1.528, "Si108": 2.341, "Ge12": 2.456, "Ge11": 2.477}, "iao_charge": -0.01, "Ge 2p shift, eV": {"HSE06": 0.22, "r²SCAN": 0.23, "PBEsol": 0.17}, "parts_of_PBEsol's_shift_eV": {"initial_state": -0.08, "final_state": 0.25}}, {"atom": "O172", "place": "1.6 Å into the amorphous SiO₂ from interface 2", "bonds_angstrom": {"Si136": 1.606, "Si108": 1.633}, "bond_angles_degrees": [136], "iao_charge": -0.91, "O 1s shift, eV": {"HSE06": -0.76, "r²SCAN": -0.77, "PBEsol": -0.77}, "parts_of_PBEsol's_shift_eV": {"initial_state": -0.11, "final_state": -0.66}}], "with_the_defect": [{"charge": "0", "net_spin_moment_mu_B": 1, "hirshfeld_spins_in_dft's_HSE06": {"Ge3": 0.58}, "Fermi levels at which our DFT code's HSE06 has it lowest of the charges that stayed at the defect, in eV over the valence edge of Si₀.₂₅Ge₀.₇₅ where that layer comes nearest, in a gap of 0.83 eV": [0.0, 0.01], "place": "0.5 Å into the Si₀.₂₅Ge₀.₇₅ from interface 2", "atoms_with_a_hole": [{"atom": "Ge3", "which": "0.0 Å from the defect's centre", "place": "0.5 Å into the Si₀.₂₅Ge₀.₇₅ from interface 2", "bonds_angstrom": {"Si108": 2.363, "Ge12": 2.463, "Ge11": 2.473}, "bond_angles_degrees": [98, 108, 115], "iao_charge": -0.06, "size_check_eV": -0.01}, {"atom": "O172", "which": "3.4 Å from the defect's centre", "place": "1.6 Å into the amorphous SiO₂ from interface 2", "bonds_angstrom": {"Si136": 1.606, "Si108": 1.633}, "bond_angles_degrees": [136], "iao_charge": -0.91, "O 1s shift, eV": {"HSE06": -0.83, "r²SCAN": -0.85}, "change_eV": {"HSE06": -0.06, "r²SCAN": -0.08}, "size_check_eV": 0.0}], "near_atoms_angstrom": {"Ge3": [0.0, 0.0, 0.0], "Si108": [-1.58, -0.96, -1.47], "Ge12": [1.23, -1.62, 1.39], "Ge11": [-1.58, 1.2, 1.47], "O163": [-2.35, -1.88, -0.39], "O200": [-1.11, 2.19, -2.3], "O172": [-2.63, 0.12, -2.11], "O211": [-1.17, -1.94, -2.7], "Ge19": [-0.11, 2.58, 2.83], "Ge20": [2.62, -0.18, 2.81], "Si136": [-2.67, 1.72, -2.28], "Si2": [3.12, -2.62, 0.24], "Si8": [-2.82, 2.93, 0.35], "O111": [3.68, 1.84, -0.02], "O110": [1.89, 3.66, -0.03], "Ge17": [-0.23, -3.04, 2.85], "Ge24": [-3.05, -0.17, 2.95]}, "PBEsol's initial-state changes of the near atoms' lines, with no hole, eV": {"Ge3 2p": -0.03, "Si108 2p": -0.04, "Ge12 2p": -0.01, "Ge11 2p": -0.05, "O163 1s": 0.0, "O200 1s": 0.0, "O172 1s": -0.02, "O211 1s": -0.03, "Ge19 2p": -0.02, "Ge20 2p": -0.02, "Si136 2p": -0.02, "Si2 2p": -0.02, "Si8 2p": -0.03, "O111 1s": -0.03, "O110 1s": -0.03, "Ge17 2p": 0.0, "Ge24 2p": -0.01}}, {"charge": "−1", "net_spin_moment_mu_B": 0, "Fermi levels at which our DFT code's HSE06 has it lowest of the charges that stayed at the defect, in eV over the valence edge of Si₀.₂₅Ge₀.₇₅ where that layer comes nearest, in a gap of 0.83 eV": [0.01, 0.83], "place": "0.3 Å into the Si₀.₂₅Ge₀.₇₅ from interface 2", "atoms_with_a_hole": [{"atom": "Ge3", "which": "0.0 Å from the defect's centre", "place": "0.3 Å into the Si₀.₂₅Ge₀.₇₅ from interface 2", "bonds_angstrom": {"Si108": 2.399, "Ge12": 2.517, "Ge11": 2.541}, "bond_angles_degrees": [87, 97, 100], "iao_charge": -0.26, "Ge 2p shift, eV": {"HSE06": -1.19, "r²SCAN": -1.16, "PBEsol": -1.04}, "parts_of_PBEsol's_shift_eV": {"initial_state": -1.2, "final_state": 0.16}, "change_eV": {"HSE06": -1.41, "r²SCAN": -1.39, "PBEsol": -1.21}, "parts_of_PBEsol's_change_eV": {"initial_state": -1.12, "final_state": -0.09}, "size_check_eV": -0.01}, {"atom": "O172", "which": "3.4 Å from the defect's centre", "place": "1.5 Å into the amorphous SiO₂ from interface 2", "bonds_angstrom": {"Si136": 1.598, "Si108": 1.66}, "bond_angles_degrees": [134], "iao_charge": -0.92, "O 1s shift, eV": {"HSE06": -1.52, "r²SCAN": -1.49, "PBEsol": -1.43}, "parts_of_PBEsol's_shift_eV": {"initial_state": -0.69, "final_state": -0.74}, "change_eV": {"HSE06": -0.75, "r²SCAN": -0.73, "PBEsol": -0.65}, "parts_of_PBEsol's_change_eV": {"initial_state": -0.58, "final_state": -0.07}, "size_check_eV": -0.02}], "near_atoms_angstrom": {"Ge3": [0.0, 0.0, 0.0], "Si108": [-1.75, -1.17, -1.15], "Ge12": [0.86, -1.83, 1.5], "Ge11": [-1.79, 0.87, 1.58], "O200": [-1.41, 1.97, -2.08], "O163": [-2.56, -2.14, -0.12], "O172": [-2.87, -0.14, -1.81], "O211": [-1.42, -2.17, -2.42], "Ge20": [2.29, -0.47, 2.99], "O111": [3.44, 1.6, 0.2], "O110": [1.63, 3.43, 0.2], "Ge19": [-0.41, 2.29, 3.02], "Si136": [-2.95, 1.44, -2.02], "Si2": [2.81, -2.87, 0.49], "Si8": [-3.09, 2.64, 0.59], "O177": [0.86, 2.17, -3.39], "Si15": [3.9, 0.66, 1.47]}, "PBEsol's initial-state changes of the near atoms' lines, with no hole, eV": {"Ge3 2p": -1.12, "Si108 2p": -0.66, "Ge12 2p": -0.57, "Ge11 2p": -0.51, "O200 1s": -0.31, "O163 1s": -0.5, "O172 1s": -0.58, "O211 1s": -0.58, "Ge20 2p": -0.32, "O111 1s": -0.28, "O110 1s": -0.27, "Ge19 2p": -0.31, "Si136 2p": -0.39, "Si2 2p": -0.33, "Si8 2p": -0.34, "O177 1s": -0.25, "Si15 2p": -0.25}}], "agreement_of_the_functionals_on_the_changes": {"margin": 0.1, "all methods": {"on_each_atom's_sign": {"agree": 2, "disagree": 0, "too_close_to_tell": 1}, "on_each_pair's_order": {"agree": 3, "disagree": 0}}, "r²SCAN against HSE06": {"on_each_atom's_sign": {"agree": 2, "disagree": 0, "too_close_to_tell": 1}, "on_each_pair's_order": {"agree": 3, "disagree": 0}, "mean_difference": 0.00667, "mean_absolute_difference_as_percent_of_the_mean_size": 2.7, "mean_absolute_difference_in_changes_between_atoms_as_percent_of_their_mean_size": 3.0}, "PBEsol against HSE06": {"on_each_atom's_sign": {"agree": 2, "disagree": 0}, "on_each_pair's_order": {"agree": 1, "disagree": 0}, "mean_difference": 0.15, "mean_absolute_difference_as_percent_of_the_mean_size": 13.9, "mean_absolute_difference_in_changes_between_atoms_as_percent_of_their_mean_size": 15.2}}, "median minutes for one hole on 32 CPUs, with each functional starting from the last one's orbitals": {"PBEsol": 6.5, "r²SCAN": 7.6, "HSE06": 41.7}, "run_times": ["single points of the ground state in VASP, in PBEsol, then r²SCAN, then HSE06, 3 runs (211 to 212 atoms): 3,609 to 7,238 s each on 32 vCPUs (AMD EPYC, Intel Xeon).", "single points with a core hole in VASP, in PBEsol, then r²SCAN, then HSE06, 9 runs (211 to 212 atoms): 2,227 to 6,635 s each on 32 vCPUs (AMD EPYC, Intel Xeon).", "single points with a core hole in VASP, in PBEsol, then r²SCAN (211 atoms): 1,308 s on 32 vCPUs (AMD EPYC)."]}